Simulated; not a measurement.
{"formula": "C10H12N6O", "space_group": "C2/c", "property": "orbital make-up of the electronic states", "method": {"name": "r²SCAN+rVV10, with Löwdin's projections of the states", "program": "our DFT code", "known_error": "In our tests on 61 crystals, our DFT code and VASP agreed within 0.05 eV on a centre and 1 point on a share nine times in ten, but another choice of orbitals often changes a share by 10 to 60% of itself, and typically moves a centre by 0.1 eV, or by 0.3 for an early metal's d and 0.7 for a metal's p."}, "notes": ["Our DFT code projects the states on free atoms' orbitals, made orthogonal by Löwdin's method, and our own script averages over energy, so counts and shares are approximate.", "A shell's centre is the mean energy of the middle 80% of its filled states, over all its element's atoms, and its marks are the means around their 10% and 90% points. Its count includes its share of the bonds, so a formally empty shell has one too.", "What a shell has below the lowest energy that is counted, as in the 2s bands of N, O and F, is left out, so its count can be short.", "Energies are from the valence-band top, and states are counted down to −12 eV. A shell may have gaps between its marks, so its centre is a mean and needn't be a level. Weight in a distant band can pull a mark far out, and the centre too.", "The shares of the highest filled and the lowest empty state are means over any states that are degenerate with them. Those within 0.3 eV can differ, since a flatter band nearby can outweigh that state.", "The rest of the states lies in shells that aren't named, such as most elements' outer s, or in no orbital, as between the atoms."], "caution": "The crystal's structure or ground state is in some doubt; see the notes after the results.", "structure": {"cell": {"a": 11.384, "b": 16.433, "c": 6.204, "beta": 93.16}, "sites": [["C", "8f", 0.059, 0.1297, 0.0913], ["C", "8f", 0.0896, 0.2344, 0.3678], ["C", "8f", 0.1066, 0.4702, 0.7887], ["C", "8f", 0.1219, 0.3864, 0.8169], ["C", "8f", 0.2046, 0.478, 0.3113], ["H", "8f", 0.0083, 0.0945, 0.4988], ["H", "8f", 0.0441, 0.2724, 0.4797], ["H", "8f", 0.1059, 0.1688, 0.9838], ["H", "8f", 0.1198, 0.0895, 0.1808], ["H", "8f", 0.1326, 0.2716, 0.2505], ["H", "8f", 0.1525, 0.1949, 0.455], ["O", "4e", 0, 0.4145, 0.25], ["N", "4e", 0, 0.182, 0.25], ["N", "4e", 0, 0.4915, 0.25], ["N", "8f", 0.1428, 0.3179, 0.8448], ["N", "8f", 0.2114, 0.0619, 0.6682]], "relaxed_in": "r²SCAN+rVV10", "starting_structure": "a measured one from the Crystallography Open Database"}, "values": {"filled_shells": {"C 2p": {"electrons_per_atom": 2.7, "centre_eV": -5.21, "lower_mark_eV": -9.9, "upper_mark_eV": -2.7}, "H 1s": {"electrons_per_atom": 0.6, "centre_eV": -5.27, "lower_mark_eV": -8.9, "upper_mark_eV": -3.7}, "O 2p": {"electrons_per_atom": 4.4, "centre_eV": -3.38, "lower_mark_eV": -7.8, "upper_mark_eV": -1.2}, "N 2p": {"electrons_per_atom": 3.1, "centre_eV": -4.25, "lower_mark_eV": -7.8, "upper_mark_eV": -2.2}}, "shares_within_0.3_eV_of_the_valence_band_top_percent": {"C 2p": 53, "N 2p": 46, "the rest": 1}, "shares_within_0.3_eV_of_the_conduction_band_bottom_percent": {"N 2p": 57, "C 2p": 23, "O 2p": 17, "the rest": 2}, "shares_of_the_highest_filled_state_percent": {"C 2p": 54, "N 2p": 45, "the rest": 1}, "shares_of_the_lowest_empty_state_percent": {"N 2p": 58, "C 2p": 22, "O 2p": 17, "the rest": 2}}, "ground_state": {"method": "r²SCAN+rVV10", "program": "our DFT code", "energy_above_hull_meV_per_atom": 379, "magnetic_order": "none"}, "notes_on_the_results": {"notes": ["The remaining notes are on the crystal's structure and ground state.", "In our tests on crystals of molecules, so narrow a gap in r²SCAN+rVV10 was typically 25 to 40% narrower than HSE06's, which may itself be too narrow."]}, "run_times": {"this_property": ["Our DFT code, r²SCAN+rVV10 single point with density of states (58 atoms, 36 k-points, 324-point k-mesh for the density of states): 78 s on 16 vCPUs (AMD EPYC)."]}}